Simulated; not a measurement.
{"material": "amorphous SiO₂/largely crystalline HfO₂ with an oxide layer of 75% Gd and 25% Ba", "family": "dipole layers between amorphous silica and largely crystalline hafnia", "design": {"dopant": "Ba", "codopant": "Gd", "share": 75}, "added_cations_1e14_per_cm2": {"Ba": 1.81, "Gd": 5.44}, "method": "Learned potentials made this structure. NEP89 quenched the two films, and PET-MAD relaxed them, and then, with every mass set to 25 u, melted the middle of the stack at 5000 K, held it at 3200 K for 4.5 ps, cooled it to 1400 K in 9 ps and then to 100 K, and relaxed it. r²SCAN in VASP at 420 eV (PAW, Γ point, dipole correction) then relaxed it for up to 12 steps, towards 0.12 eV/Å. Atoms tagged 0 stayed where the potentials put them, and those tagged 2 moved as one body. A threshold shift is the vacuum step of a blank, which is the same stack with a layer of HfO₂, less this stack's. The learned potential is poor for open 4f shells, so it melted Y in place of Gd, and only the DFT relaxation tells the two apart. There Gd is trivalent, with its 4f electrons held in the core, so their levels are left out of the gap. Our DFT code has no PAW file of Eu, Gd or Yb with 4f in the core, so VASP calculated these cells. The undoped ones are our DFT code's.", "check_against_measurements": "This method missed its check: for six elements, differences between mean shifts were 0.32 V off, where 0.25 was allowed and predicting no change gives 0.44. That supports a large change's direction, and not its size. The other quantities are unchecked. No measured shift was compared for Ba. Measured with Gd alone, in other stacks: about −0.35 V from a cap of unknown dose, though +0.11 V without the gate's silicon overlayer (Caraveo-Frescas et al., Applied Physics Letters, 2012).", "limits": "There is no silicon channel, gate metal or fixed charge, and the layer was put at the interface by hand. The potentials have no explicit long-range electrostatics. PET-MAD's energies favour large dipoles more than r²SCAN's do, so it probably exaggerates differences between layers. The slab's free faces can set its gap. The melt's height is fixed by an assumed volume for each oxide, which the added thickness mostly repeats.", "note": "This is one small glass. Its step scatters from glass to glass by 0.6 to 1.2 V, depending on the layer, so only the mean of many is a prediction. A state's shares are of its weight inside VASP's PAW spheres, and another division would give other shares.", "zero_of_the_shifts": "The blank only adds HfO₂ to HfO₂, which should shift nothing, yet its vacuum step lies 0.26 ± 0.05 V from that of the stack with no layer, for an unknown cause. So the zero of these shifts is unsure by about that much, and those from the blank were mostly more negative than the measured ones.", "threshold_shift_of_all_cells_V": {"mean": -0.857, "standard_error": 0.074, "cells": 128, "mean_from_the_stack_with_no_layer": -0.592}, "r2SCAN": {"vacuum_step_hafnia_less_silica_eV": -0.246, "slab_gap_eV": 4.299, "highest_filled_state_shares": {"O": 0.92, "Si": 0.0, "Hf": 0.05, "Gd": 0.02, "Ba": 0.0}, "lowest_empty_state_shares": {"O": 0.39, "Si": 0.18, "Hf": 0.06, "Gd": 0.35, "Ba": 0.03}, "threshold_shift_V": -0.55, "largest_force_left_eV_per_angstrom": 0.482, "dopants": {"Ba": {"effective_coordination_number": 4.76, "oxygen_bond_angstrom": 2.669, "share_of_its_oxygens_on_Si": 0.58, "share_of_its_oxygens_on_Hf": 0.67}, "Gd": {"effective_coordination_number": 5.34, "oxygen_bond_angstrom": 2.278, "share_of_its_oxygens_on_Si": 0.38, "share_of_its_oxygens_on_Hf": 0.75}}, "Si_O_Si_bridges": 42, "oxygens_on_one_Si": 12, "O_O_bonds": 0}, "structure_from_the_learned_potentials": {"cell_angstrom": [10.5, 10.5, 29.0], "elements": "O Si O O Si O O O Si O O O Si Si O O Si O O Si Si Si O O O O O O O Si Si O O Si O Si Si O Si O O O O O O O Si O O Si O Si O Si O Si O O O Si O O O Si O O Si Si O O O O O O Hf O O Hf O Hf O Hf O O Hf O O O O O O Hf O O Hf Hf O O Hf O Hf O O O O O O Hf Hf Hf O Hf O Hf Hf O Hf O O O O Hf O O O Hf Hf O O Hf O O O Hf O O Hf O O O Hf O O O Gd O O O O O Ba Gd Gd Gd O O Ba O O O Gd Gd O", "tags": "1110100111100111100000000110110111001101000010001111101001101001000010112221222212112121221121211111221121111122211211221122122112221211122212211111111111111111111", "positions_angstrom": [[0.855, 9.81, 12.083], [1.984, 9.83, 16.389], [5.972, 6.172, 9.194], [5.727, 4.44, 7.404], [4.298, 8.118, 11.84], [9.86, 3.636, 6.004], [4.069, 10.345, 7.743], [7.561, 7.893, 10.631], [0.754, 0.948, 11.895], [6.903, 3.936, 9.824], [5.78, 8.154, 12.554], [3.89, 1.062, 5.401], [5.192, 7.603, 6.189], [6.161, 1.151, 10.984], [0.837, 5.219, 10.374], [3.147, 5.903, 9.294], [1.552, 6.299, 9.448], [2.062, 2.992, 5.753], [9.553, 6.292, 6.162], [6.739, 4.906, 8.562], [4.602, 10.347, 6.198], [10.162, 10.208, 6.63], [0.714, 2.523, 7.941], [4.682, 3.587, 5.316], [3.867, 2.398, 7.659], [1.734, 0.086, 17.878], [2.284, 1.381, 12.32], [0.279, 1.008, 5.833], [8.947, 2.339, 9.358], [8.483, 8.608, 9.469], [3.622, 2.554, 6.04], [1.347, 7.776, 10.214], [4.891, 1.381, 11.963], [7.179, 8.794, 11.954], [6.201, 0.14, 6.365], [4.479, 6.776, 9.032], [0.322, 8.486, 11.304], [0.607, 1.329, 10.323], [4.22, 1.172, 8.685], [3.273, 0.86, 9.964], [7.399, 4.626, 5.428], [4.439, 8.884, 5.491], [8.222, 4.952, 7.876], [5.248, 6.187, 5.394], [5.695, 1.349, 9.427], [1.017, 6.368, 7.87], [5.783, 4.693, 5.812], [9.318, 7.638, 8.498], [10.432, 7.36, 12.434], [3.565, 5.711, 13.786], [3.655, 9.595, 12.03], [3.488, 0.654, 11.57], [2.746, 8.391, 16.634], [8.778, 4.847, 6.329], [6.798, 10.219, 11.268], [7.301, 9.563, 6.868], [8.658, 9.953, 6.089], [10.196, 1.719, 12.77], [3.526, 7.027, 12.773], [10.303, 7.266, 7.254], [7.277, 2.223, 11.519], [10.142, 0.188, 8.184], [4.367, 7.405, 7.559], [8.17, 3.165, 10.486], [7.586, 9.566, 8.471], [0.325, 8.695, 6.6], [10.347, 1.604, 8.952], [0.586, 2.57, 6.325], [8.848, 4.168, 11.528], [6.732, 8.081, 6.466], [9.617, 9.221, 10.453], [4.43, 7.857, 10.265], [8.71, 9.603, 21.669], [5.21, 6.88, 21.868], [1.711, 8.354, 23.254], [7.697, 8.209, 16.074], [3.452, 1.959, 23.678], [10.457, 0.518, 22.148], [5.204, 4.351, 21.672], [10.457, 5.767, 22.155], [10.255, 6.093, 16.084], [5.213, 8.354, 23.259], [3.516, 5.556, 19.998], [1.824, 5.502, 17.762], [6.958, 0.516, 22.155], [3.515, 0.235, 20.066], [6.956, 1.956, 23.683], [5.263, 7.941, 17.704], [10.46, 9.65, 23.621], [1.708, 6.88, 21.866], [3.74, 6.003, 15.394], [0.016, 6.55, 18.15], [1.707, 1.63, 21.862], [8.667, 5.492, 17.95], [8.704, 3.103, 23.259], [1.916, 9.557, 19.634], [10.483, 0.001, 19.924], [0.542, 9.775, 15.646], [6.892, 1.648, 18.303], [10.37, 5.555, 19.928], [1.705, 3.102, 23.255], [6.964, 9.65, 23.631], [8.406, 2.978, 17.614], [3.77, 2.896, 19.19], [3.46, 7.21, 23.678], [1.73, 2.727, 17.538], [6.866, 3.005, 19.745], [3.632, 1.889, 17.32], [7.234, 7.189, 17.709], [5.261, 4.461, 15.937], [10.457, 1.955, 23.679], [3.458, 5.767, 22.153], [8.709, 6.881, 21.867], [8.603, 4.18, 19.541], [3.382, 6.955, 18.097], [8.707, 1.633, 21.866], [8.654, 4.502, 16.03], [6.953, 8.372, 19.478], [3.462, 9.652, 23.63], [10.462, 7.208, 23.682], [5.588, 2.872, 17.278], [8.597, 9.588, 19.526], [5.216, 9.601, 21.673], [5.208, 1.629, 21.869], [6.92, 5.528, 19.957], [8.711, 8.354, 23.256], [6.958, 5.766, 22.156], [4.724, 5.33, 17.773], [3.616, 8.271, 19.62], [3.458, 0.516, 22.152], [6.948, 4.398, 23.633], [1.714, 9.601, 21.668], [8.482, 0.358, 17.93], [5.204, 3.104, 23.258], [6.926, 0.345, 20.008], [5.245, 0.376, 17.904], [5.22, 9.48, 19.441], [8.699, 4.353, 21.675], [6.962, 7.206, 23.684], [1.705, 4.351, 21.672], [5.175, 4.334, 19.514], [10.45, 4.398, 23.629], [3.453, 4.401, 23.63], [9.159, 8.045, 18.354], [0.175, 5.147, 12.361], [4.988, 4.874, 13.597], [10.268, 2.953, 19.586], [10.195, 3.269, 15.61], [1.368, 7.831, 18.814], [8.722, 5.532, 13.979], [5.08, 8.972, 15.382], [1.636, 4.315, 15.868], [7.099, 4.396, 13.055], [1.818, 3.983, 19.485], [3.589, 3.236, 15.804], [6.844, 5.699, 16.254], [9.092, 0.868, 14.683], [3.165, 0.361, 15.871], [7.124, 3.472, 14.945], [8.149, 8.952, 13.215], [10.391, 1.593, 17.997], [9.293, 7.623, 14.641], [2.098, 4.989, 13.628]]}, "structure_after_r2SCAN": {"cell_angstrom": [10.5, 10.5, 29.0], "elements": "O Si O O Si O O O Si O O O Si Si O O Si O O Si Si Si O O O O O O O Si Si O O Si O Si Si O Si O O O O O O O Si O O Si O Si O Si O Si O O O Si O O O Si O O Si Si O O O O O O Hf O O Hf O Hf O Hf O O Hf O O O O O O Hf O O Hf Hf O O Hf O Hf O O O O O O Hf Hf Hf O Hf O Hf Hf O Hf O O O O Hf O O O Hf Hf O O Hf O O O Hf O O Hf O O O Hf O O O Gd O O O O O Ba Gd Gd Gd O O Ba O O O Gd Gd O", "tags": "1110100111100111100000000110110111001101000010001111101001101001000010112221222212112121221121211111221121111122211211221122122112221211122212211111111111111111111", "positions_angstrom": [[1.042, 9.873, 11.884], [1.741, 9.776, 15.939], [5.962, 6.147, 9.244], [5.727, 4.44, 7.404], [4.247, 8.216, 11.719], [9.86, 3.636, 6.004], [4.069, 10.345, 7.743], [7.623, 7.874, 10.619], [0.798, 0.997, 11.881], [6.847, 3.874, 9.802], [5.739, 7.997, 12.413], [3.89, 1.062, 5.401], [5.192, 7.603, 6.189], [6.143, 1.122, 10.878], [0.771, 5.282, 10.32], [3.154, 5.904, 9.32], [1.554, 6.324, 9.429], [2.062, 2.992, 5.753], [9.553, 6.292, 6.162], [6.739, 4.906, 8.562], [4.602, 10.347, 6.198], [10.162, 10.208, 6.63], [0.714, 2.523, 7.941], [4.682, 3.587, 5.316], [3.867, 2.398, 7.659], [1.223, 0.013, 17.338], [2.303, 1.505, 12.33], [0.279, 1.008, 5.833], [8.932, 2.349, 9.247], [8.509, 8.633, 9.455], [3.622, 2.554, 6.04], [1.361, 7.838, 10.102], [4.937, 1.528, 11.892], [7.078, 8.796, 11.862], [6.201, 0.14, 6.365], [4.479, 6.776, 9.032], [0.367, 8.588, 11.184], [0.616, 1.438, 10.321], [4.22, 1.172, 8.685], [3.285, 0.915, 9.972], [7.399, 4.626, 5.428], [4.439, 8.884, 5.491], [8.222, 4.952, 7.876], [5.248, 6.187, 5.394], [5.711, 1.37, 9.334], [1.017, 6.368, 7.87], [5.783, 4.693, 5.812], [9.318, 7.638, 8.498], [10.372, 7.531, 12.304], [3.36, 5.84, 13.491], [3.78, 9.73, 12.028], [3.513, 0.785, 11.588], [2.587, 8.409, 16.276], [8.778, 4.847, 6.329], [6.523, 10.101, 11.094], [7.301, 9.563, 6.868], [8.658, 9.953, 6.089], [10.141, 1.619, 12.738], [3.321, 7.195, 12.55], [10.303, 7.266, 7.254], [7.405, 2.001, 11.381], [10.142, 0.188, 8.184], [4.367, 7.405, 7.559], [8.155, 3.097, 10.425], [7.586, 9.566, 8.471], [0.325, 8.695, 6.6], [10.347, 1.604, 8.952], [0.586, 2.57, 6.325], [8.757, 4.168, 11.434], [6.732, 8.081, 6.466], [9.621, 9.334, 10.392], [4.411, 7.971, 10.146], [8.474, 9.754, 21.16], [4.974, 7.031, 21.36], [1.475, 8.505, 22.746], [7.49, 8.267, 15.858], [3.216, 2.109, 23.169], [10.221, 0.669, 21.639], [4.968, 4.502, 21.163], [10.221, 5.918, 21.646], [10.136, 6.178, 15.705], [4.977, 8.504, 22.75], [3.314, 5.675, 19.522], [1.632, 5.527, 17.384], [6.722, 0.667, 21.647], [3.235, 0.385, 19.52], [6.72, 2.107, 23.174], [5.056, 7.927, 17.406], [10.224, 9.8, 23.113], [1.472, 7.03, 21.358], [3.55, 6.086, 15.089], [-0.142, 6.622, 17.773], [1.471, 1.781, 21.354], [8.518, 5.593, 17.499], [8.468, 3.254, 22.75], [1.657, 9.674, 19.135], [10.241, 0.142, 19.478], [0.39, 9.514, 15.068], [6.669, 1.753, 17.818], [10.136, 5.636, 19.5], [1.469, 3.253, 22.747], [6.728, 9.8, 23.123], [8.108, 3.12, 17.117], [3.725, 2.972, 18.621], [3.224, 7.361, 23.169], [1.628, 2.698, 17.072], [6.642, 3.16, 19.234], [3.516, 1.934, 16.778], [7.039, 7.214, 17.47], [5.084, 4.52, 15.48], [10.221, 2.106, 23.17], [3.222, 5.918, 21.644], [8.473, 7.031, 21.359], [8.403, 4.272, 19.047], [3.188, 6.994, 17.748], [8.471, 1.784, 21.357], [8.459, 4.737, 15.567], [6.758, 8.545, 19.068], [3.226, 9.803, 23.121], [10.226, 7.358, 23.174], [5.466, 2.788, 16.555], [8.406, 9.752, 19.033], [4.98, 9.752, 21.164], [4.972, 1.78, 21.36], [6.707, 5.714, 19.388], [8.475, 8.504, 22.747], [6.722, 5.916, 21.648], [4.518, 5.321, 17.315], [3.384, 8.42, 19.203], [3.222, 0.667, 21.644], [6.712, 4.549, 23.124], [1.478, 9.752, 21.16], [8.218, 0.461, 17.391], [4.968, 3.255, 22.749], [6.707, 0.501, 19.52], [5.049, 0.406, 17.406], [4.991, 9.574, 18.992], [8.463, 4.504, 21.166], [6.726, 7.357, 23.175], [1.469, 4.502, 21.164], [4.991, 4.465, 19.073], [10.214, 4.549, 23.12], [3.217, 4.552, 23.121], [8.999, 8.115, 18.041], [-0.012, 5.3, 12.29], [4.749, 5.009, 13.229], [10.04, 3.071, 18.982], [9.946, 3.349, 15.261], [1.209, 7.861, 18.43], [8.586, 5.831, 13.672], [4.935, 8.972, 15.143], [1.46, 4.359, 15.489], [6.91, 5.028, 12.611], [1.672, 3.953, 19.026], [3.414, 3.294, 15.308], [6.636, 5.748, 15.894], [8.328, 1.308, 14.127], [2.905, 0.366, 15.492], [6.993, 3.717, 14.33], [7.975, 9.193, 13.094], [10.1, 1.807, 17.264], [9.305, 8.007, 14.544], [1.929, 5.101, 13.314]]}, "run_times": ["melt and quench of 2 cells with the learned potential PET-MAD, 64 runs (163 atoms): 2,073 to 5,103 s each on 4 vCPUs (AMD EPYC, Intel Xeon).", "r²SCAN relaxation in VASP, 128 runs (163 atoms): 1,079 to 4,768 s each on 16 vCPUs (AMD EPYC, Intel Xeon).", "HSE06 single point in VASP, 4 runs (163 atoms): 1,829 to 2,457 s each on 16 vCPUs (AMD EPYC, Intel Xeon)."]}